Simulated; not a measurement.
{"formula": "Pd8InGa2", "space_group": "C2/m", "property": "orbital make-up of the electronic states", "method": {"name": "r²SCAN, with Löwdin's projections of the states", "program": "our DFT code", "known_error": "In our tests on 61 crystals, our DFT code and VASP agreed within 0.05 eV on a centre and 1 point on a share nine times in ten, but another choice of orbitals often changes a share by 10 to 60% of itself, and typically moves a centre by 0.1 eV, or by 0.3 for an early metal's d and 0.7 for a metal's p."}, "notes": ["Our DFT code projects the states on free atoms' orbitals, made orthogonal by Löwdin's method, and our own script averages over energy, so counts and shares are approximate.", "A shell's centre is the mean energy of the middle 80% of its filled states, over all its element's atoms, and its marks are the means around their 10% and 90% points. Its count includes its share of the bonds, so a formally empty shell has one too.", "Energies are from the Fermi level, and states are counted down to −12 eV, or −17 for In 5s, In 5p, Ga 4s and Ga 4p. A shell may have gaps between its marks, so its centre is a mean and needn't be a level. Weight in a distant band can pull a mark far out, and the centre too.", "Densities of states are of both spins, and are converged to about 5%, except beside narrow peaks and in dips. Those at the Fermi level are averaged over about 0.1 eV, so beside a steep edge they take in its tail.", "The rest of the states lies in shells that aren't named, such as most elements' outer s, or in no orbital, as between the atoms. Most metals' empty p shells aren't projected on, so their neighbours' counts and shares take in part of that weight.", "These states are calculated without spin–orbit coupling, which would split In 5p."], "values": {"filled_shells": {"Pd 4d": {"electrons_per_atom": 9.3, "centre_eV": -2.81, "lower_mark_eV": -4.7, "upper_mark_eV": -1.1}, "In 5s": {"electrons_per_atom": 1.1, "centre_eV": -6.3, "lower_mark_eV": -7.6, "upper_mark_eV": -1.7}, "In 5p": {"electrons_per_atom": 2.0, "centre_eV": -3.51, "lower_mark_eV": -5.6, "upper_mark_eV": -0.7}, "Ga 4s": {"electrons_per_atom": 1.1, "centre_eV": -7.17, "lower_mark_eV": -8.9, "upper_mark_eV": -2.0}, "Ga 4p": {"electrons_per_atom": 2.0, "centre_eV": -3.95, "lower_mark_eV": -6.2, "upper_mark_eV": -1.0}}, "states_at_the_fermi_level_per_eV_per_atom": 0.36, "mean_states_per_eV_per_atom_in_ranges_from_the_fermi_level": {"−1.5 to 0 eV": 0.98, "−0.3 to 0 eV": 0.35, "0 to 0.3 eV": 0.35, "0 to 1.5 eV": 0.33}, "shares_at_the_fermi_level_percent": {"Pd 4d": 54, "Ga 4p": 16, "In 5p": 9, "Ga 4s": 5, "In 5s": 2, "the rest": 14}, "states_at_the_fermi_level_per_eV_per_atom_of_its_element": {"Pd 4d": 0.27, "In 5s": 0.077, "In 5p": 0.34, "Ga 4s": 0.097, "Ga 4p": 0.32}}, "structure": {"cell": {"a": 13.875, "b": 4.06, "c": 6.33, "beta": 109.95}, "sites": [["Pd", "4i", 0.1026, 0, 0.474], ["Pd", "4i", 0.1786, 0, 0.9319], ["Pd", "4i", 0.3391, 0, 0.7639], ["Pd", "4i", 0.4611, 0, 0.2679], ["In", "2a", 0, 0, 0], ["Ga", "4i", 0.288, 0, 0.3349]], "relaxed_in": "r²SCAN", "starting_structure": "a calculated one from the Alexandria database"}, "ground_state": {"method": "r²SCAN", "program": "our DFT code", "energy_above_hull_meV_per_atom": 35, "magnetic_order": "none"}, "notes_on_the_results": {"notes": ["Within 1.5 eV of the Fermi level the density of states, per eV and atom and averaged over about 0.1 eV, is highest (1.67) at the lower end of that range. Within 1.5 eV of the Fermi level it is lowest (0.27) at the upper end of that range."]}, "run_times": {"this_property": ["Our DFT code, r²SCAN single point with density of states (11 atoms, 486 k-points, 3,179-point k-mesh for the density of states): 73 s on 16 vCPUs (AMD EPYC)."]}}